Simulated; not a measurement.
{"formula": "Hf3Pt12Al", "space_group": "P4/mmm", "property": "Bader charges", "method": {"name": "r²SCAN, with Bader's analysis of the density", "program": "our DFT code", "known_error": "In our tests on over 100 crystals, our DFT code's and VASP's mean charges of an element differed by 0.01 e in the median, and by about 0.3 e at most, in perchlorates, where our DFT code's match a calculation with all the electrons."}, "notes": ["Sites are numbered by element in the order of the structure's list, and are given only where an element's atoms differ by 0.05 e or more.", "A Bader charge is not an oxidation state: in a salt it's usually smaller, and in an alloy it also counts how the atoms share the space.", "Our own script averages the atoms' charges, and gives any maximum of the density on a bond between two like atoms of a non-metal or metalloid to those atoms.", "Electrons between the atoms, as in an electride, count as an atom's unless the density has a maximum there.", "The values leave out spin–orbit coupling."], "values": {"mean_charges_e": {"Hf": 2.0, "Pt": -0.67, "Al": 2.08}, "charges_of_unlike_sites_e": {"Pt1": -0.67, "Pt2": -0.67, "Pt3": -0.66, "Pt4": -0.65, "Pt5": -0.71}, "mean_basin_volumes_Å3": {"Hf": 11.3, "Pt": 17.7, "Al": 5.7}}, "structure": {"cell": {"a": 3.984, "c": 15.87}, "sites": [["Hf", "1a", 0, 0, 0], ["Hf", "2g", 0, 0, 0.2555], ["Pt", "1c", 0.5, 0.5, 0], ["Pt", "1d", 0.5, 0.5, 0.5], ["Pt", "2h", 0.5, 0.5, 0.2529], ["Pt", "4i", 0, 0.5, 0.1266], ["Pt", "4i", 0, 0.5, 0.3791], ["Al", "1b", 0, 0, 0.5]], "relaxed_in": "r²SCAN", "starting_structure": "a calculated one from the Alexandria database"}, "ground_state": {"method": "r²SCAN", "program": "our DFT code", "energy_above_hull_meV_per_atom": 0, "magnetic_order": "none"}, "run_times": {"this_property": ["Our DFT code, r²SCAN single point with Bader charges (16 atoms, 864 k-points): 56 s on 16 vCPUs (Intel Xeon)."]}}